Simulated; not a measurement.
{"formula": "La2Ni5C3", "space_group": "P4/mbm", "property": "surface energy and work function", "of": {"face": "(0 0 1)", "termination": "half a plane of La2Ni, with Ni4C3 at 2.02 Å beneath it as cut"}, "method": {"name": "r²SCAN on a slab", "program": "dft", "known_error": "In our r²SCAN tests, work functions were 0.2 eV too low on average and up to 0.7 (37 faces of 16 crystals), and five elements' mean surface energies within 21% of measurement; compounds' are untested."}, "notes": ["The slab has no spin, so any moment that Ni would take up at the face is left out.", "The surface stress is rough: in our test on one face of a metal, it went from 0.8 to 1.9 N/m with the mesh and the thickness.", "The cut leaves half of one plane on each side, and a face that ends in a whole plane can have very different values.", "The slab is bare and stoichiometric. A learned potential (PET-OMat) chose its cut and starting positions, from which r²SCAN relaxed it. A reconstruction may have been missed, and no other thickness was tried."], "values": {"surface_energy_J_per_m2": 1.58, "work_function_eV": 2.15, "tensile_surface_stress_averaged_over_directions_N_per_m": 1.8, "outer_atoms_move_out_from_slab_middle_A": {"La": -0.16, "Ni": -0.35}}, "structure": {"cell": {"a": 8.266, "c": 4.032}, "sites": [["La", "4g", 0.1627, 0.6627, 0], ["Ni", "2a", 0, 0, 0], ["Ni", "8j", 0.0749, 0.2127, 0.5], ["C", "2b", 0, 0, 0.5], ["C", "4h", 0.4419, 0.9419, 0.5]], "relaxed_in": "r²SCAN", "starting_structure": "a measured one from the Crystallography Open Database", "slab": {"atoms": 60, "thickness_A": 12.1, "surface_cell": {"a": 8.27, "b": 8.27, "gamma": 90.0}}}, "ground_state": {"method": "r²SCAN", "program": "dft", "energy_above_hull_meV_per_atom": 0, "magnetic_order": "none"}, "notes_on_the_results": {"notes": ["The cut breaks 29.3 La–Ni (2.99 to 3.10 Å), 11.7 La–C (2.85 Å), 11.7 Ni–Ni (2.75 Å), 2.9 La–La (3.80 Å) and 2.9 Ni–C (2.02 Å) bonds per nm², for the two new faces together.", "Another cut of this face gives 1.59 J/m², as the mean of its two sides."]}, "run_times": {"this_property": ["The learned potential PET-OMat, first guess at the structure, which DFT may not use (20 atoms): 10 s on 4 vCPUs (AMD EPYC).", "The learned potential PET-OMat, screening and relaxations of candidate slabs, 3 runs (at most 112 atoms): from 2.1 min (1 face) to 7.2 min (11 faces) on 16 vCPUs (AMD EPYC), summing to 13 min.", "r²SCAN relaxation in a fixed cell, 5 runs (cell with vacuum): from 62 s (60 atoms, 25 k-points, 6 steps) to 3.0 min (60 atoms, 25 k-points, 7 steps) on 16 vCPUs (AMD EPYC), summing to 7.8 min.", "r²SCAN single point, 8 runs: from 22 s (20 atoms, 833 k-points) to 2.3 min (60 atoms, 49 k-points, cell with vacuum) on 16 vCPUs (AMD EPYC), summing to 8.3 min.", "Together these used 7.7 vCPU-hours.", "These runs were for 5 cuts of its faces together."]}}